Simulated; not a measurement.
{"formula": "CrCo2ZnC", "space_group": "P4/mmm", "property": "magnetic moments under pressure", "method": {"name": "r²SCAN, from cells of slightly less and more volume with the shape and atoms relaxed, at 0 K", "program": "dft", "known_error": "In our tests of r²SCAN on three strongly magnetic metals, the net moment's fall with pressure was within 12% of the measured one in two of them, but three times too small in YFe₂, and in 29 crystals whose d ln m/d ln V was 1 or more, another meta-GGA found no magnetic order in half, and typically differed by a factor of two in the rest."}, "notes": ["The remaining notes are on the crystal's structure and ground state.", "r²SCAN puts the magnetic metals Cr, Fe and Co too low in energy beside many of their compounds, so one that has been made can seem unstable, most of all where that element is among its competing phases.", "r²SCAN can give a metal moments that are too large, or that the real one lacks, and can choose the wrong order."], "values": {"log_moment_slope_with_log_volume": 1.99, "hydrostatic_bulk_modulus_GPa": 172}, "structure": {"cell": {"a": 3.764, "c": 3.853}, "sites": [["Cr", "1a", 0, 0, 0], ["Co", "2e", 0, 0.5, 0.5], ["Zn", "1c", 0.5, 0.5, 0], ["C", "1b", 0, 0, 0.5]], "relaxed_in": "r²SCAN", "starting_structure": "a calculated one from the Alexandria database"}, "ground_state": {"method": "r²SCAN", "program": "dft", "energy_above_hull_meV_per_atom": 111, "magnetic_order": "ferromagnetic"}, "notes_on_the_results": {"notes": ["With 2% less and more volume (steps of 0.02 in ln V), and the shape and atoms relaxed, in the same magnetic order, the pressure changes by +3.75 and −3.11 GPa, which is a bulk modulus of 172 GPa. Each 1% of volume changes a by 0.33% and c by 0.33%.", "The integral of the spin density's size, which is 1.05 μB per atom, changes by −3.38% when squeezed and by +4.57% when stretched, so d ln m/d ln V is 1.99. The net moment changes by −0.145 and +0.213 μB per formula unit."]}, "run_times": {"this_property": ["r²SCAN relaxation in a fixed cell, 7 runs (5 atoms, 1,568 k-points, spin-polarised, 1 step): 8 to 20 s each on 16 vCPUs (Intel Xeon), summing to 75 s."]}}